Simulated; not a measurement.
{"formula": "CaMgSe2", "space_group": "R3m", "property": "refractive index and optical absorption", "method": {"name": "r²SCAN by independent particles, moved to HSE06's gap, without excitons, local fields, phonons or spin–orbit coupling", "program": "dft", "known_error": "In our tests on 54 crystals with direct gaps over 1.2 eV, it missed the refractive index measured below the gap by 3% on average, while Abbe numbers were about a quarter too high, and absorption near the edge was often only half the measured."}, "notes": ["The onsets share the error of HSE06's gap. In our tests on 150 semiconductors to which it gave 1 to 4 eV, HSE06 missed the measured gap by 0.3 eV on average, and was up to about 1 eV too narrow in ionic ones.", "The remaining notes are on the crystal's structure and ground state.", "The gap in r²SCAN is typically 20 to 30% too narrow, by our tests."], "caution": "Some of these results are doubtful; see the notes after them.", "structure": {"cell": {"a": 3.969, "c": 20.575}, "sites": [["Ca", "3a", 0, 0, 0], ["Mg", "3a", 0, 0, 0.1689], ["Se", "3a", 0, 0, 0.576], ["Se", "3a", 0, 0, 0.7589]], "relaxed_in": "r²SCAN", "starting_structure": "a calculated one from the Alexandria database"}, "values": {"refractive_index_at_long_wavelengths": 2.37, "electronic_permittivity": 5.62, "refractive_index_at_589_nm": 2.51, "refractive_index_at_589_nm_by_polarisation": {"across c": 2.48, "along c": 2.56}, "birefringence_at_long_wavelengths": 0.065, "birefringence_at_589_nm": 0.083, "abbe_number": 13, "onset_of_direct_absorption_at_1_per_μm_eV": 3.43, "onset_above_band_gap_eV": 0.38, "onset_of_direct_absorption_at_10_per_μm_eV": 3.56, "direct_absorption_at_589_nm_per_μm": 0, "efficiency_of_an_ideal_solar_cell_0.5_μm_thick_by_direct_absorption_percent": 1.4}, "ground_state": {"method": "r²SCAN", "program": "dft", "energy_above_hull_meV_per_atom": 109, "magnetic_order": "none"}, "notes_on_the_results": {"notes": ["Every transition is moved up by 0.23 eV, which makes the least direct gap 3.37 eV, as in HSE06. The band gap in HSE06 is 3.06 eV, and without phonons nothing is absorbed between the two.", "The transition across r²SCAN's least direct gap, at Γ, is allowed: its Kane energy 2|p|²/m is 5.56 eV, as a mean over polarisations (0.00 across c and 17 along c).", "Some polarisation reaches 1 per μm at 3.38 eV, and at 3.50 eV all of them do, a spread of 0.12 eV. By axis, it is first reached at 3.50 eV across c and 3.38 eV along c.", "Up to 10 eV, the mean ε₂, smoothed by 0.1 eV, has a peak of 13 at 6.2 eV.", "Sunlight (AM1.5G) offers 1.6 mA/cm² above the band gap of 3.06 eV, of which a film 500 nm thick on a mirror, with no reflection at its front, absorbs 0.6 by direct transitions. With only the radiative loss of a perfect absorber with that gap, a film's efficiency would be 1.4%. With so indirect a gap a real film also absorbs with a phonon's help, as silicon does, and could be far more efficient.", "Spin–orbit coupling, which is left out, narrows the band gap by 0.06 eV, and may move the onsets by as much."]}, "run_times": {"this_property": ["HSE06 single point with band energies (4 atoms, 108 k-points, bands at 4 k-points): 26 s on 16 vCPUs (Intel Xeon).", "r²SCAN single point with independent-particle optics (4 atoms, 196 k-points, 50 bands, k·p interpolation between the k-points): 41 s on 4 vCPUs (Intel Xeon).", "r²SCAN single point with independent-particle optics (4 atoms, 196 k-points, 1 k-point for the optics, 14 empty bands): 14 s on 4 vCPUs (Intel Xeon).", "Together these used 11 vCPU-minutes."]}}